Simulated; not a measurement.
{"formula": "CuWO4", "space_group": "P-1", "property": "vacancy", "of": {"defect": "W vacancy", "charge": 0}, "method": {"name": "r²SCAN supercell, relaxed in a fixed cell", "program": "dft", "known_error": "In 25 pure metals the vacancy's energy was 0.3 eV from the measured one on average and up to 1.1 eV off, and five vacancies other than O's in compounds with a gap were 0.2 to 1.1 eV too low; no alloy or metallic compound was checked, and of magnetic compounds only two oxides, whose O vacancies were 0.3 and 0.9 eV too high."}, "notes": ["It is in an antiferromagnetic supercell of 96 atoms that repeats every 11.4 Å.", "In the compound the chemical potential of W is at most its element's, and wherever it is lower, the vacancy costs less by as much.", "Only the neutral defect was calculated, though in a crystal with a gap a charged one may cost less.", "The values leave out spin–orbit coupling.", "The remaining notes are on the crystal's structure and ground state.", "A crystal with this formula and space group has been made, but this one began from another, predicted structure, and needn't have the same arrangement of atoms.", "r²SCAN can choose the wrong magnetic order, or give one to a crystal that really has none."], "caution": "Some of these results are doubtful; see the notes after them.", "structure": {"cell": {"a": 5.166, "b": 5.401, "c": 5.785, "alpha": 113.82, "beta": 91.98, "gamma": 97.29}, "sites": [["Cu", "2i", 0.2365, 0.0452, 0.1507], ["W", "2i", 0.2403, 0.4574, 0.8057], ["O", "2i", 0.086, 0.7248, 0.2054], ["O", "2i", 0.1637, 0.774, 0.7983], ["O", "2i", 0.3282, 0.2667, 0.5035], ["O", "2i", 0.3986, 0.3105, 0.0307]], "relaxed_in": "r²SCAN", "starting_structure": "a calculated one from the Open Quantum Materials Database"}, "values": {"formation_energy_with_its_atom_put_in_its_element_eV": 12.18, "the_same_with_no_atom_moved_eV": 16.96, "element_as": "bcc W (space group Im-3m)", "change_of_net_moment_muB": 0.0}, "ground_state": {"method": "r²SCAN", "program": "dft", "energy_above_hull_meV_per_atom": 46, "magnetic_order": "antiferromagnetic"}, "notes_on_the_results": {"notes": ["Those differ slightly, which adds to the error of any difference between the runs, and can by itself fail a check.", "Relaxing moves the nearest atoms: 5 O by between 0.76 Å inwards and 0.43 Å outwards. That counts only the distance from the site, and the whole move is up to 2.94 Å. The distances that shorten by 0.4 Å or more, to under 3.6 Å, are 1 O–W from 4.37 to 1.92 Å, 1 O–O from 2.90 to 1.21 Å, 1 Cu–O from 3.09 to 1.94 Å, 1 Cu–O from 4.74 to 2.01 Å, 1 Cu–O from 3.09 to 2.05 Å, 1 Cu–Cu from 3.27 to 2.75 Å and 24 more, which may include new bonds. One further Cu atom moves by 1.2 Å.", "The crystal's gap in r²SCAN is 1.48 eV, and the vacancy leaves 1.0 empty states in it, about 0.9 eV above the valence band. Further empty levels lie down to about 0.2 eV under the conduction band, and its filled levels lie up to about 0.3 eV above the valence band.", "A learned potential (PET-OMat) gave DFT its first guess. It also pushed the atoms around this vacancy to look for other minima, and the lowest that it reached in that way led DFT to a higher form. Ten further starting structures for DFT had a new bond or two between the vacancy's anions, or one anion moved into the empty site. One of the second kind gave the lowest form. Also relaxed: the same site from a starting structure with bonded anions, 0.59 eV higher (its largest move is O's 1.45 Å, its shortest new contact is O–O at 1.21 Å and its highest filled level lies about 0.7 eV above the valence band); the same site from a starting structure with an anion in the empty site, 0.61 eV higher (its largest move is O's 2.13 Å, its shortest new contact is O–O at 1.34 Å and its highest filled level lies about 0.9 eV above the valence band); the same site from a pushed guess, 0.62 eV higher (its largest move is O's 2.02 Å and its shortest new contact is O–O at 1.21 Å); the same site from a starting structure with bonded anions, 0.76 eV higher; the same site from a starting structure with an anion in the empty site, 0.89 eV higher; the same site from its first guess, 1.94 eV higher; the same site from a starting structure with bonded anions, 2.14 eV higher; the same site from a starting structure with bonded anions, 2.22 eV higher; the same site from a starting structure with bonded anions, 2.28 eV higher; the same site from the undistorted crystal, 3.18 eV higher; the same site from a starting structure with bonded anions, 3.57 eV higher.", "The remaining notes are on the crystal's structure and ground state.", "Another structure of this formula, a measured one (COD 2101692) in space group P-1 too but with its atoms arranged differently, lies 41 meV per atom below the crystal.", "Without a U, the gap in r²SCAN of a compound with moments on an open d shell can be several times too narrow."]}, "run_times": {"this_property": ["The learned potential PET-OMat, relaxations of a supercell with a vacancy (95 atoms, 1 defect position): 2.9 min on 16 vCPUs (Intel Xeon).", "r²SCAN relaxation in a fixed cell, 12 runs (8 k-points, spin-polarised): from 2.0 min (96 atoms, 6 steps) to 9.1 min (95 atoms, 11 steps) on 16 vCPUs, summing to 66 min.", "r²SCAN relaxation in a fixed cell, with its SCF unconverged, 2 runs (95 atoms, 8 k-points, spin-polarised): 15 min (2 steps) and 59 min (3 steps) on 16 vCPUs.", "r²SCAN relaxation in a fixed cell, 2 runs (95 atoms, 8 k-points, spin-polarised, 17 steps): 2.6 to 4.0 h each on 32 vCPUs (Intel Xeon).", "r²SCAN single point, 5 runs (spin-polarised): from 9 s (24 atoms, 32 k-points) to 10 min (95 atoms, 3×3×3 k-mesh) on 16 vCPUs, summing to 15 min.", "r²SCAN single point, 2 runs (95 atoms, 8 k-points, spin-polarised): 12 to 20 min each on 16 vCPUs (Intel Xeon).", "r²SCAN relaxation in a fixed cell, unconverged (95 atoms, 8 k-points, spin-polarised, 60 steps): 3.4 h on 16 vCPUs (Intel Xeon).", "Together these used 316 vCPU-hours.", "Its runs, timed or not, include those on the perfect crystal, but not any shared ones behind its element's energy."]}}